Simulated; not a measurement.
{"formula": "Mg6ZnFeO8", "space_group": "P4/mmm", "property": "magnetic ground state among collinear orders", "method": {"name": "r²SCAN+U (U = 2.5 eV on Fe)", "program": "dft", "known_error": "On oxides and halides with a U in our tests, it told rightly whether a magnet has a net moment or is an antiferromagnet in 158 of 184, missed measured ordered moments by 0.3 μB on average, and gave an order to 10 of 11 that really have none. Its competing phases and elements may have used any of our builds. Put on one zero, their energies agreed within 0.13 meV per atom in nine of ten, but about one magnetic run in fifty ended in another state."}, "notes": ["The moments are spins alone, and a site's is that within a sphere whose radius is about 0.4 of its atom's shortest bond.", "A label such as O4 counts that element's sites, in the structure's order.", "In our tests on oxides, the gap in r²SCAN with a U missed measured ones by 0.5 eV on average, and was about as often too wide as too narrow."], "caution": "Some of these results are doubtful; see the notes after them.", "structure": {"cell": {"a": 4.229, "c": 8.487}, "sites": [["Mg", "1a", 0, 0, 0], ["Mg", "1c", 0.5, 0.5, 0], ["Mg", "4i", 0, 0.5, 0.249], ["Zn", "1b", 0, 0, 0.5], ["Fe", "1d", 0.5, 0.5, 0.5], ["O", "2e", 0, 0.5, 0.5], ["O", "2f", 0, 0.5, 0], ["O", "2g", 0, 0, 0.2482], ["O", "2h", 0.5, 0.5, 0.2439]], "relaxed_in": "r²SCAN+U (U = 2.5 eV on Fe)", "starting_structure": "a calculated one from the Materials Project"}, "values": {"magnetic_order": "antiferromagnetic", "kind_of_order_is_decided_in_this_method": true, "net_moment_μB_per_formula_unit": 0.0, "site_moments_μB": {"Fe": [3.43, -3.43], "O4": [0.03, -0.03]}, "list_of_orders": [{"order": "the ground state's order (spins opposed in all of the Fe–Fe pairs at 4.23 Å and all at 8.49 Å)", "energy_meV_per_magnetic_atom": -53}, {"order": "spins opposed in all of the Fe–Fe pairs at 4.23 Å and none at 8.49 Å", "energy_meV_per_magnetic_atom": -53}, {"order": "spins opposed in half of the Fe–Fe pairs at 4.23 Å and all at 8.49 Å", "energy_meV_per_magnetic_atom": -29}, {"order": "spins opposed in half of the Fe–Fe pairs at 4.23 Å and none at 8.49 Å", "energy_meV_per_magnetic_atom": -29}, {"order": "parallel spins", "energy_meV_per_magnetic_atom": 0}]}, "ground_state": {"method": "r²SCAN+U", "program": "dft", "energy_above_hull_meV_per_atom": 21}, "notes_on_the_results": {"notes": ["By their coarse meshes of k-points, the list's energies can be several meV off.", "The lowest calculated mixture of competing phases rests on the fitted energy of Fe, with which that metal's compounds are usually off by 0.1 eV for each of its atoms, and seldom by over 0.3. Alloys and other metal-rich compounds of Fe are left out in r²SCAN+U, and one of them might lower the mixture.", "Spins are opposed in all of the Fe–Fe pairs at 4.23 Å and in none at 5.98 Å. The spins form alternating (111) layers, 2.8 Å apart. The pairs that O bridges at over 140° are Fe–O–Fe at 4.23 Å (180°), all opposed.", "This is the lowest state found from seven collinear starts. The list's distances and energies, per Fe, are from rougher runs with fewer k-points, on the structure relaxed from parallel spins. With the two compared states relaxed and with the full k-points, this state lies 53 meV per Fe below parallel spins. The list leaves out further states, from 0.0 up.", "The electrons with a U may settle in several states, and this is the lowest that a search found in this cell. The orbitals with a U have less symmetry than the starting structure, and the atoms were free to follow. A run that starts from free atoms' orbitals, with high parallel spins, ends instead in a metal. That lies 42 meV per atom above the lowest state that a search of the orbitals finds, with both on a starting guess that a learned potential had relaxed and DFT hadn't."]}}